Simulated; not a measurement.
{"formula": "Si2Se", "space_group": "Cmcm", "property": "Seebeck coefficient against doping and temperature", "of": {"carriers": "holes"}, "method": {"name": "Boltzmann equation at a constant relaxation time, on HSE06's bands with spin–orbit coupling, as our own script fitted them to its levels and r²SCAN's", "program": "The DFT code and BoltzTraP2 26.3.1", "known_error": "In our tests on five undoped semimetals at 300 K, it had the wrong sign in two, and missed the measured coefficients by 8 to 79 μV/K, while it gave another, Fe₂VAl, a false gap of about 1 eV. In later tests with the DFT code on ScAs and WSi₂, whose bands overlap by over 1 eV, it had the right signs, and missed their small coefficients by up to 7 μV/K. In our tests on 16 doped crystals with gaps under 1 eV in r²SCAN, it missed 66 measured coefficients by 20 μV/K in the median, and nine in ten by under 70. Our checks add no k-points between the lines that a note describes, so a value can occasionally be off by several times what they show, above all where many bands cross near an edge, as in a supercell."}, "notes": ["Each mass is that of one parabolic band with as many holes and the same conductivity or Seebeck coefficient. Those are of the holes alone, and count the undoped crystal's own among them.", "The values without an axis are for grains of all orientations side by side.", "While one sign of carrier conducts, the coefficient depends on how the relaxation time changes with energy, and not on its length. The second set of values has scattering in proportion to the density of states, which in doped crystals missed measurements by more, nearly always falling short, and sometimes had the wrong sign.", "The highest power factor is sought among the dopings of 10¹⁷ to 10²¹ per cm³ that give the coefficient the carriers' own sign, and leave the Fermi level within 0.5 eV of the gap.", "Doping only moves the Fermi level in the static crystal's bands, which is crude at 10²¹ per cm³. Phonon drag and polarons are left out, and whether the crystal can be so doped or so heated isn't calculated."], "caution": "Some of these results are doubtful; see the notes after them.", "values": {"net_doping_per_cm3": [1e+18, 1e+19, 1e+20, 1e+21], "seebeck_coefficient_microvolt_per_K": {"300 K": [408, 217, 70, null], "600 K": [397, 301, 128, null], "900 K": [36, 289, 170, null]}, "seebeck_coefficient_with_scattering_by_density_of_states_microvolt_per_K": {"300 K": [360, 173, 41, null], "600 K": [372, 251, 84, null], "900 K": [40, 244, 119, null]}, "seebeck_coefficient_by_axis_microvolt_per_K": {"a": {"300 K": [407, 216, 70, null], "600 K": [388, 300, 128, null], "900 K": [13, 284, 171, null]}, "b": {"300 K": [408, 217, 69, null], "600 K": [488, 300, 123, null], "900 K": [435, 340, 158, null]}, "c": {"300 K": [417, 226, 81, null], "600 K": [215, 316, 147, null], "900 K": [-216, 200, 196, null]}}, "conductivity_over_relaxation_time_1e18_per_ohm_m_s": {"300 K": [0.087, 0.85, 7.6, null], "600 K": [0.093, 0.79, 7.2, null], "900 K": [0.41, 0.82, 6.7, null]}, "conductivity_over_relaxation_time_by_axis_1e18_per_ohm_m_s": {"a": {"300 K": [0.19, 1.9, 17, null], "600 K": [0.2, 1.7, 16, null], "900 K": [0.94, 1.8, 15, null]}, "b": {"300 K": [0.056, 0.56, 5.0, null], "600 K": [0.056, 0.51, 4.6, null], "900 K": [0.15, 0.49, 4.2, null]}, "c": {"300 K": [0.013, 0.13, 1.3, null], "600 K": [0.019, 0.13, 1.3, null], "900 K": [0.15, 0.17, 1.3, null]}}, "undoped_seebeck_coefficient_microvolt_per_K": {"300 K": -35, "600 K": -36, "900 K": -37}, "undoped_seebeck_coefficient_with_scattering_by_density_of_states_microvolt_per_K": {"300 K": 241, "600 K": 35, "900 K": -25}, "undoped_seebeck_coefficient_by_axis_microvolt_per_K": {"a": {"300 K": -67, "600 K": -63, "900 K": -60}, "b": {"300 K": 966, "600 K": 584, "900 K": 447}, "c": {"300 K": -673, "600 K": -372, "900 K": -267}}, "undoped_conductivity_over_relaxation_time_1e18_per_ohm_m_s": {"300 K": 0.00016, "600 K": 0.05, "900 K": 0.41}, "undoped_conductivity_over_relaxation_time_by_axis_1e18_per_ohm_m_s": {"a": {"300 K": 0.00037, "600 K": 0.11, "900 K": 0.94}, "b": {"300 K": 5.4e-05, "600 K": 0.016, "900 K": 0.12}, "c": {"300 K": 6.5e-05, "600 K": 0.02, "900 K": 0.17}}, "undoped_carriers_of_each_sign_per_cm3": {"300 K": 930000000000000.0, "600 K": 3e+17, "900 K": 2.6e+18}, "fermi_level_below_the_valence_band_top_eV": {"300 K": [-0.06, 0.01, 0.14, null], "600 K": [-0.17, -0.05, 0.12, null], "900 K": [-0.22, -0.12, 0.09, null]}, "conductivity_mass_in_electron_masses": {"300 K": [0.32, 0.33, 0.37, null], "600 K": [0.36, 0.36, 0.39, null], "900 K": [0.39, 0.39, 0.42, null]}, "seebeck_mass_in_electron_masses": {"300 K": [0.51, 0.51, 0.52, null], "600 K": [0.52, 0.52, 0.53, null], "900 K": [0.53, 0.53, 0.53, null]}, "highest_power_factor_over_relaxation_time_1e10_W_per_m_K2_s": {"300 K": 4.6, "600 K": 12, "900 K": 20}, "doping_at_that_power_factor_per_cm3": {"300 K": 3e+19, "600 K": 8e+19, "900 K": 1e+20}, "seebeck_coefficient_at_that_power_factor_microvolt_per_K": {"300 K": 138, "600 K": 145, "900 K": 149}, "gap_of_these_bands_eV": 0.5}, "structure": {"cell": {"a": 3.909, "b": 19.45, "c": 3.606}, "sites": [["Si", "4c", 0, 0.0371, 0.25], ["Si", "4c", 0, 0.6048, 0.25], ["Se", "4c", 0, 0.3201, 0.25]], "relaxed_in": "r²SCAN+rVV10", "starting_structure": "a calculated one from the Alexandria database"}, "ground_state": {"method": "r²SCAN+rVV10", "program": "dft", "energy_above_hull_meV_per_atom": 53, "magnetic_order": "none"}, "notes_on_the_results": {"notes": ["The bands are r²SCAN's, corrected by a fit to HSE06's own levels at 64 k-points. Near the edges the fit misses a point that is left out of it by about 1 meV, on average.", "The bands have a gap of 0.50 eV, against a gap of 0.07 eV in r²SCAN with spin–orbit coupling.", "Within 0.3 eV of their top, the valence bands have maxima at the zone-boundary point k = (0, 1, 0) (one valley). Here k is in the reciprocal axes of the conventional cell. Valleys with a barrier of under 15 meV between them count as one. Where two bands cross, the interpolation can make the crossing look like a valley.", "The sums count the calculated bands' states within 1.2 eV of the band edges, with BoltzTraP2's limit on the Fermi function's argument (fd._FD_XMAX) set to 60. For the second set, our script finds the mean squared velocity at each energy in bins of 0.005 meV, on up to eight randomly shifted k-meshes.", "BoltzTraP2 interpolated the bands from 851 k-points that symmetry leaves distinct, and misses further points near the edges by about 1 meV. The crystal's lattice planes lie up to 9.7 Å apart, so each k-point near a band edge was put on a line of 16 across the zone, at right angles to those planes. As a check, the sums were repeated with lines of half as many, and with a Fourier series that is smoother from one line to the next, each time with other random shifts. That changes the given tables of Seebeck coefficients and conductivities by 1% or less, with a coefficient's size taken as at least 86 μV/K and at most 500.", "If the real crystal has a gap, even HSE06 may leave it too narrow or closed, since the structure was relaxed without one, which can move the bonds that set it.", "The undoped crystal's own electrons and holes change the coefficient by 10 μV/K or more up to 10¹⁸ per cm³ at 600 K and up to 10¹⁹ at 900 K, and the second set's often at heavier doping and lower temperature too. Those values hang on the gap, and on giving electrons and holes the same relaxation time.", "The undoped values hang on the gap, and the coefficient above all on the assumption that electrons and holes have the same relaxation time. At 300 and 600 K the two sets disagree even in its sign, so the bands alone don't settle it. At 300 K they hold only for a perfect crystal, since a real one's defects can outnumber so few carriers.", "A null Seebeck coefficient at one doping is where the Fermi level would lie over 0.5 eV beyond the gap, which wasn't calculated.", "The remaining notes are on the crystal's structure and ground state.", "The ground state's bands, in r²SCAN+rVV10, touch or overlap only slightly, and that functional can close a real gap."]}, "run_times": {"this_property": ["r²SCAN single point, 2 runs (6 atoms): 5 s (80 k-points) and 9 s (640 k-points) on 4 vCPUs (AMD EPYC).", "r²SCAN single point with band energies (6 atoms, 320 k-points, bands at 288 k-points): 5 s on 16 vCPUs (AMD EPYC).", "r²SCAN single point with band energies (6 atoms, 320 k-points, bands at 4 k-points): 6 s on 4 vCPUs (AMD EPYC).", "r²SCAN+SOC single point with band energies, 7 runs (6 atoms, 432 k-points): from 8 s (bands at 16 k-points) to 18 s (bands at 154 k-points) on 16 vCPUs, summing to 95 s.", "Gaussian-process model of a hybrid's correction to the bands, 3 runs: 1 to 2 s each on 4 vCPUs (AMD EPYC), summing to 4 s.", "HSE06+SOC single point with band energies, 2 runs (6 atoms, 60 k-points, light settings): 38 s (bands at 20 k-points) and 47 s (bands at 26 k-points) on 16 vCPUs (AMD EPYC).", "r²SCAN+SOC single point with band energies, 2 runs (6 atoms, 432 k-points, bands at 201 k-points): 16 s each on 16 vCPUs (Intel Xeon).", "BoltzTraP2, band interpolation and Boltzmann transport, 3 runs (6 atoms, 5 bands): from 26 s to 47 s (both of those: 851 irreducible k-points) on 4 vCPUs (AMD EPYC), summing to 1.7 min.", "BoltzTraP2, band interpolation and search for valleys (6 atoms, 5 bands, 455 irreducible k-points): 20 s on 4 vCPUs (AMD EPYC).", "Together these used 68 vCPU-minutes."]}}